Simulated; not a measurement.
{"material": "amorphous Be₂Ga₂O₅ on InP", "family": "amorphous insulators on silicon, germanium and other cubic channels", "design": {"channel": "InP", "host": "Be", "guest": "Ga", "share": 0.5, "nitrogen": 0}, "what": "one periodic stack of amorphous Be₂Ga₂O₅ and InP(001), with two interfaces", "formula": "Be42Ga42In48O117P40", "method": "A stack is periodic, with two abrupt interfaces on InP(001), and has no native oxide, interlayer, hydrogen or fixed charge. Both of the channel's faces end in In. The insulator has just enough extra anions to take the electrons of the faces' cut bonds. The insulator was melted and quenched between the faces by the learned potential PET-MAD, with every mass set to 25 u, under restraints that keep the channel whole, its back bonds free of anions, the anions apart and the film unpolarised. Then r²SCAN relaxed it for up to about eight steps at one k-point, with the channel's inner planes held, and lined up the two sides by the potentials at their atoms. The insulator's edges are medians over 6 cells of the glass alone, which PET-MAD quenched and r²SCAN relaxed. They are from PBE0 with 1/ε∞ of exact exchange, in one snapshot of PET-MAD's zero-point and 300 K vibrations. The channel's edges are HSE06's at r²SCAN's lattice, with the valence edge raised as spin–orbit coupling raises r²SCAN's. The code is our DFT code, but for the channel's lattice and spin–orbit shift and the glass's ε∞, which are VASP's.", "check_against_measurements": {"summary": "This method failed its check, against internal photoemission from one group on 12 channels and photoemission from seven groups on silicon. Between channels, a change in the insulator's conduction edge over the channel's valence edge was 0.68 eV off (root mean square), where 0.5 was allowed and predicting no change gives 0.70. A change of insulator was 0.69 eV off for electrons, against 0.64, and 0.87 for holes, against 0.92. Without silica, both were about twice as far off as predicting no change. Against internal photoemission, the conduction edges of insulators other than silica lay 0.5 eV too low on silicon, on average, and 0.5 eV too high on germanium. Barriers for holes were 0.7 eV too high on average, and Al₂O₃'s and HfO₂'s on silicon 0.9 to 2.3 eV too high. Nine of the alloy channels weren't compared, SiGe among them. The channel's gap, which the barrier for electrons subtracts, is unchecked, as are the density, the permittivity and the bonds.", "properties": {}}, "caveats": ["The potential feels no long-range field, and it sets where the ions near the interface end up, and so the interface's dipole. Melting eight pairs again in r²SCAN moved their mean barriers by up to 0.7 eV, and the standard errors leave that out.", "A stack has a gap if r²SCAN gives it over 0.3 eV at its one k-point. The others are averaged in, and the mean is unsound if they are the majority.", "By our own rule, a cell is partly crystallised if its cations' strongest Bragg peak is over half a perfect crystal's. Glassy ones have 0.15 to 0.4 of it, and some lie between.", "The hybrid's gaps of these glasses can miss those of real films by about 2 eV either way. Silica's is 9.9 eV against a measured 8.9 (Afanas'ev and Stesmans, 2000)."], "this_stack": {"electron_barrier_ev": 2.091, "hole_barrier_ev": 2.539, "r2scan_gap_at_one_k_point_ev": 1.655}, "mean_of_all_stacks": {"electron_barrier_ev": 1.495, "hole_barrier_ev": 3.135, "percent_with_a_gap": 100.0}, "partly_crystallised": false, "strongest_bragg_peak_of_the_cations": 0.136, "mean_atom_of_the_channel_faces": {"bonds_to_insulator_anions": 2.25, "bonds_to_insulator_cations": 0.312, "bonds_along_the_face": 0.0, "share_with_under_four_bonds": 0.0}, "largest_force_left_ev_angstrom": 0.11, "quench_ps": 14.7, "structure_from_learned_potential": {"lattice_angstrom": [[11.81, 0.0, 0.0], [0.0, 11.81, 0.0], [0.0, 0.0, 33.322]], "sites_fractional": [["In", 0.9765, 0.9689, 0.4414], ["In", 0.268, 0.282, 0.4508], ["In", 0.017, 0.5065, 0.4391], ["In", 0.2458, 0.7597, 0.4481], ["In", 0.4907, 0.9754, 0.4444], ["In", 0.7615, 0.2942, 0.4543], ["In", 0.4965, 0.5102, 0.4372], ["In", 0.7684, 0.7393, 0.4423], ["P", 0.1395, 0.3756, 0.3981], ["P", 0.3719, 0.1239, 0.4061], ["P", 0.1264, 0.876, 0.3972], ["P", 0.3628, 0.6326, 0.397], ["P", 0.631, 0.3795, 0.3984], ["P", 0.8682, 0.1327, 0.4065], ["P", 0.6388, 0.8753, 0.4016], ["P", 0.8843, 0.6205, 0.3952], ["In", 0.9992, 0.2467, 0.3576], ["In", 0.2528, 0.0049, 0.3553], ["In", 0.0037, 0.7526, 0.3529], ["In", 0.2525, 0.5025, 0.3523], ["In", 0.5016, 0.2488, 0.3575], ["In", 0.7542, 0.0089, 0.3564], ["In", 0.5028, 0.753, 0.3561], ["In", 0.7503, 0.4999, 0.3533], ["P", 0.125, 0.125, 0.3101], ["P", 0.375, 0.375, 0.3101], ["P", 0.125, 0.625, 0.3101], ["P", 0.375, 0.875, 0.3101], ["P", 0.625, 0.125, 0.3101], ["P", 0.875, 0.375, 0.3101], ["P", 0.625, 0.625, 0.3101], ["P", 0.875, 0.875, 0.3101], ["In", 0.0, 0.0, 0.2658], ["In", 0.25, 0.25, 0.2658], ["In", 0.0, 0.5, 0.2658], ["In", 0.25, 0.75, 0.2658], ["In", 0.5, 0.0, 0.2658], ["In", 0.75, 0.25, 0.2658], ["In", 0.5, 0.5, 0.2658], ["In", 0.75, 0.75, 0.2658], ["P", 0.125, 0.375, 0.2215], ["P", 0.375, 0.125, 0.2215], ["P", 0.125, 0.875, 0.2215], ["P", 0.375, 0.625, 0.2215], ["P", 0.625, 0.375, 0.2215], ["P", 0.875, 0.125, 0.2215], ["P", 0.625, 0.875, 0.2215], ["P", 0.875, 0.625, 0.2215], ["In", 0.0, 0.25, 0.1772], ["In", 0.25, 0.0, 0.1772], ["In", 0.0, 0.75, 0.1772], ["In", 0.25, 0.5, 0.1772], ["In", 0.5, 0.25, 0.1772], ["In", 0.75, 0.0, 0.1772], ["In", 0.5, 0.75, 0.1772], ["In", 0.75, 0.5, 0.1772], ["P", 0.125, 0.125, 0.1329], ["P", 0.375, 0.375, 0.1329], ["P", 0.125, 0.625, 0.1329], ["P", 0.375, 0.875, 0.1329], ["P", 0.625, 0.125, 0.1329], ["P", 0.875, 0.375, 0.1329], ["P", 0.625, 0.625, 0.1329], ["P", 0.875, 0.875, 0.1329], ["In", 0.0093, 0.9893, 0.0896], ["In", 0.2511, 0.2518, 0.0898], ["In", 0.9976, 0.5015, 0.0879], ["In", 0.2566, 0.7428, 0.0878], ["In", 0.5067, 0.9936, 0.0896], ["In", 0.7524, 0.2518, 0.0892], ["In", 0.5005, 0.5016, 0.0862], ["In", 0.7545, 0.7452, 0.0871], ["P", 0.1265, 0.3761, 0.0453], ["P", 0.3805, 0.1237, 0.0483], ["P", 0.1246, 0.8593, 0.0444], ["P", 0.3877, 0.6339, 0.0385], ["P", 0.6357, 0.3787, 0.0424], ["P", 0.8803, 0.1194, 0.049], ["P", 0.6262, 0.8688, 0.0437], ["P", 0.8881, 0.6336, 0.0401], ["In", 0.0308, 0.2115, 0.0091], ["In", 0.2668, 0.9809, 0.0089], ["In", 0.001, 0.7652, 0.9875], ["In", 0.2311, 0.53, 0.0029], ["In", 0.5266, 0.2228, 0.007], ["In", 0.7653, 0.9887, 0.0053], ["In", 0.513, 0.7672, 0.9878], ["In", 0.7493, 0.5214, 0.9993], ["Ga", 0.8567, 0.4244, 0.5221], ["Ga", 0.1134, 0.5871, 0.5336], ["O", 0.0061, 0.485, 0.9366], ["Ga", 0.5199, 0.3734, 0.7443], ["Be", 0.7807, 0.4722, 0.7484], ["Be", 0.0997, 0.4499, 0.6311], ["Be", 0.3281, 0.3054, 0.9497], ["O", 0.9748, 0.4255, 0.6455], ["O", 0.5946, 0.1693, 0.8448], ["Be", 0.3022, 0.5197, 0.7155], ["Ga", 0.1341, 0.8779, 0.8147], ["O", 0.623, 0.193, 0.4755], ["O", 0.0528, 0.4539, 0.5525], ["O", 0.2612, 0.5961, 0.5516], ["Be", 0.7304, 0.0095, 0.601], ["Ga", 0.1074, 0.3694, 0.9338], ["O", 0.3025, 0.0156, 0.6399], ["O", 0.5463, 0.6807, 0.6813], ["O", 0.1309, 0.6424, 0.9721], ["Ga", 0.407, 0.9482, 0.5458], ["Ga", 0.9155, 0.6114, 0.8258], ["O", 0.7811, 0.5013, 0.936], ["Be", 0.3638, 0.9642, 0.6761], ["O", 0.5433, 0.4961, 0.5447], ["Be", 0.6462, 0.7589, 0.5751], ["Ga", 0.1288, 0.1191, 0.9333], ["O", 0.9558, 0.3373, 0.8103], ["O", 0.3519, 0.9451, 0.8915], ["Be", 0.8951, 0.4925, 0.9115], ["Ga", 0.1964, 0.4761, 0.8621], ["O", 0.4126, 0.5898, 0.4896], ["O", 0.0495, 0.9586, 0.5692], ["O", 0.4558, 0.0379, 0.8083], ["O", 0.3147, 0.364, 0.5498], ["O", 0.2624, 0.0123, 0.5484], ["Be", 0.8896, 0.4657, 0.6119], ["O", 0.5047, 0.2243, 0.7342], ["Be", 0.3043, 0.3614, 0.6537], ["Be", 0.2709, 0.5777, 0.6438], ["Be", 0.5758, 0.0873, 0.8088], ["O", 0.6444, 0.1101, 0.9832], ["O", 0.4559, 0.8812, 0.6678], ["Be", 0.8889, 0.7555, 0.895], ["O", 0.8142, 0.5221, 0.7964], ["O", 0.0916, 0.631, 0.4789], ["Be", 0.6786, 0.0286, 0.7377], ["Be", 0.8958, 0.1285, 0.9027], ["Be", 0.5182, 0.6665, 0.634], ["O", 0.3484, 0.1991, 0.8576], ["Be", 0.2407, 0.2221, 0.884], ["Ga", 0.8741, 0.6793, 0.5645], ["O", 0.3812, 0.1831, 0.5922], ["O", 0.8002, 0.4158, 0.5805], ["O", 0.5753, 0.5412, 0.8284], ["Ga", 0.5045, 0.2437, 0.6204], ["O", 0.8515, 0.9737, 0.6165], ["Ga", 0.7143, 0.2483, 0.8675], ["O", 0.5867, 0.698, 0.755], ["Be", 0.9096, 0.2156, 0.8179], ["Ga", 0.7388, 0.9357, 0.6763], ["Be", 0.027, 0.761, 0.4939], ["O", 0.7062, 0.4136, 0.5005], ["O", 0.5201, 0.3777, 0.8838], ["O", 0.8138, 0.7979, 0.6703], ["O", 0.7331, 0.3696, 0.8362], ["Ga", 0.6226, 0.5848, 0.7159], ["O", 0.428, 0.3569, 0.4659], ["O", 0.5822, 0.538, 0.6257], ["Be", 0.5148, 0.2727, 0.4856], ["O", 0.9821, 0.6703, 0.6973], ["O", 0.8814, 0.2002, 0.614], ["Ga", 0.7156, 0.8323, 0.8586], ["O", 0.3538, 0.5106, 0.8567], ["O", 0.9957, 0.0397, 0.9095], ["O", 0.4329, 0.37, 0.6379], ["O", 0.7674, 0.6992, 0.8858], ["Ga", 0.3347, 0.0456, 0.8492], ["O", 0.0209, 0.7222, 0.5447], ["Be", 0.5001, 0.7353, 0.8915], ["O", 0.2544, 0.9762, 0.8063], ["Be", 0.0617, 0.8217, 0.5815], ["Ga", 0.4771, 0.2744, 0.8449], ["O", 0.0962, 0.0765, 0.6344], ["O", 0.8009, 0.9114, 0.8193], ["O", 0.5557, 0.7685, 0.6069], ["O", 0.4729, 0.9784, 0.5928], ["Ga", 0.0144, 0.6624, 0.6425], ["O", 0.3867, 0.4765, 0.7458], ["O", 0.3693, 0.7307, 0.8805], ["O", 0.7813, 0.5838, 0.7156], ["Ga", 0.5972, 0.1157, 0.5247], ["Ga", 0.6629, 0.5676, 0.5099], ["O", 0.1935, 0.8202, 0.5947], ["O", 0.8858, 0.899, 0.9712], ["O", 0.2467, 0.4082, 0.9575], ["O", 0.1466, 0.783, 0.7723], ["O", 0.9154, 0.8168, 0.4712], ["O", 0.9063, 0.4988, 0.8651], ["Ga", 0.1365, 0.2069, 0.6603], ["O", 0.6171, 0.7165, 0.5304], ["Be", 0.2912, 0.8308, 0.8802], ["Ga", 0.3702, 0.9806, 0.7671], ["O", 0.8505, 0.8873, 0.8904], ["O", 0.6327, 0.2917, 0.5949], ["O", 0.2647, 0.2045, 0.9318], ["Be", 0.8824, 0.9636, 0.9291], ["O", 0.6505, 0.9617, 0.6325], ["O", 0.6302, 0.6286, 0.4593], ["O", 0.7756, 0.7825, 0.5841], ["Ga", 0.0175, 0.2146, 0.5114], ["O", 0.4875, 0.1269, 0.6551], ["O", 0.6639, 0.2519, 0.9206], ["O", 0.8826, 0.1303, 0.7837], ["O", 0.2002, 0.436, 0.8076], ["O", 0.0777, 0.1957, 0.5624], ["O", 0.9197, 0.3927, 0.4706], ["O", 0.4562, 0.3526, 0.8], ["Ga", 0.5238, 0.8094, 0.7118], ["O", 0.7065, 0.0941, 0.5631], ["O", 0.528, 0.8231, 0.9265], ["Ga", 0.4032, 0.1742, 0.6992], ["Be", 0.5318, 0.8924, 0.6257], ["Ga", 0.3557, 0.4708, 0.7992], ["O", 0.5159, 0.9898, 0.5074], ["O", 0.7822, 0.0682, 0.7102], ["O", 0.6476, 0.6504, 0.9747], ["O", 0.0167, 0.9648, 0.8336], ["O", 0.8426, 0.3466, 0.729], ["O", 0.1494, 0.2961, 0.497], ["Be", 0.8557, 0.8366, 0.6225], ["Be", 0.0788, 0.7234, 0.8782], ["Be", 0.7024, 0.1478, 0.9448], ["O", 0.0126, 0.2247, 0.6984], ["O", 0.8063, 0.0813, 0.9319], ["Be", 0.6753, 0.4685, 0.8087], ["Ga", 0.0587, 0.4251, 0.7841], ["Ga", 0.0768, 0.6256, 0.7384], ["O", 0.5714, 0.7863, 0.8469], ["Ga", 0.1303, 0.9778, 0.5211], ["Ga", 0.1969, 0.9813, 0.603], ["O", 0.0437, 0.0707, 0.4885], ["O", 0.6739, 0.0589, 0.7818], ["Ga", 0.2916, 0.7305, 0.7633], ["O", 0.4001, 0.8336, 0.7502], ["O", 0.1356, 0.8449, 0.4917], ["O", 0.1302, 0.073, 0.9857], ["O", 0.8242, 0.587, 0.5234], ["O", 0.4099, 0.823, 0.4634], ["Ga", 0.873, 0.1843, 0.7297], ["Be", 0.349, 0.6409, 0.8506], ["O", 0.1628, 0.3386, 0.8827], ["O", 0.6529, 0.4467, 0.7625], ["Be", 0.5144, 0.4601, 0.6549], ["O", 0.6372, 0.9177, 0.7195], ["Ga", 0.1589, 0.3308, 0.561], ["O", 0.387, 0.7938, 0.5423], ["O", 0.3728, 0.6553, 0.804], ["O", 0.985, 0.7964, 0.6183], ["O", 0.232, 0.6275, 0.7279], ["O", 0.1404, 0.5773, 0.6306], ["O", 0.8652, 0.2563, 0.5253], ["Ga", 0.3848, 0.4973, 0.5337], ["Be", 0.0711, 0.6045, 0.9309], ["Be", 0.3842, 0.2506, 0.5544], ["O", 0.5599, 0.4514, 0.6966], ["Be", 0.5476, 0.3163, 0.9229], ["O", 0.4788, 0.2219, 0.5258], ["Ga", 0.6794, 0.6155, 0.9211], ["O", 0.0679, 0.455, 0.7295], ["Be", 0.0631, 0.0302, 0.8694], ["Be", 0.8544, 0.42, 0.8299], ["O", 0.9022, 0.5932, 0.6102], ["Ga", 0.9673, 0.077, 0.6028], ["O", 0.8618, 0.1861, 0.8625], ["Be", 0.9127, 0.8886, 0.8447], ["O", 0.1733, 0.3418, 0.6232], ["O", 0.1685, 0.8171, 0.8654], ["Ga", 0.6348, 0.4468, 0.5866], ["O", 0.1339, 0.6002, 0.8851], ["Ga", 0.5437, 0.6798, 0.8059], ["Ga", 0.4799, 0.7299, 0.5025], ["O", 0.0248, 0.242, 0.9464], ["Ga", 0.3104, 0.7227, 0.5832], ["O", 0.3795, 0.8979, 0.9727], ["O", 0.9582, 0.7476, 0.8483], ["Ga", 0.7823, 0.2376, 0.5762], ["O", 0.5383, 0.6049, 0.9004], ["O", 0.4592, 0.3026, 0.9565], ["O", 0.3459, 0.0351, 0.7171], ["O", 0.3686, 0.6474, 0.626], ["Be", 0.4233, 0.9038, 0.929], ["Be", 0.4082, 0.0709, 0.6181], ["O", 0.9931, 0.7198, 0.9217], ["O", 0.2878, 0.4812, 0.6733], ["Be", 0.8444, 0.6885, 0.6964], ["Ga", 0.9662, 0.377, 0.6973], ["Be", 0.5133, 0.5061, 0.8699], ["Be", 0.7936, 0.0301, 0.7968], ["O", 0.2744, 0.2513, 0.6815], ["O", 0.0331, 0.5841, 0.7903], ["O", 0.1699, 0.1008, 0.8761]]}, "structure_after_r2scan": {"lattice_angstrom": [[11.81, 0.0, 0.0], [0.0, 11.81, 0.0], [0.0, 0.0, 33.322]], "sites_fractional": [["In", 0.9662, 0.9568, 0.4425], ["In", 0.2671, 0.2864, 0.4558], ["In", 0.9989, 0.4939, 0.4403], ["In", 0.2427, 0.7695, 0.4457], ["In", 0.489, 0.9854, 0.4453], ["In", 0.7471, 0.2718, 0.444], ["In", 0.4885, 0.5095, 0.4359], ["In", 0.7589, 0.731, 0.4423], ["P", 0.1357, 0.3728, 0.4009], ["P", 0.366, 0.128, 0.4074], ["P", 0.1198, 0.8794, 0.3965], ["P", 0.3556, 0.6337, 0.3966], ["P", 0.6196, 0.3785, 0.3953], ["P", 0.8681, 0.1227, 0.4042], ["P", 0.6332, 0.8749, 0.4029], ["P", 0.8793, 0.6177, 0.3947], ["In", 0.0003, 0.2454, 0.3576], ["In", 0.2524, 0.0062, 0.3556], ["In", 0.001, 0.7489, 0.353], ["In", 0.2468, 0.4982, 0.353], ["In", 0.495, 0.2441, 0.3565], ["In", 0.7494, 0.0024, 0.3555], ["In", 0.5006, 0.7518, 0.3565], ["In", 0.7476, 0.4974, 0.3527], ["P", 0.125, 0.125, 0.3101], ["P", 0.375, 0.375, 0.3101], ["P", 0.125, 0.625, 0.3101], ["P", 0.375, 0.875, 0.3101], ["P", 0.625, 0.125, 0.3101], ["P", 0.875, 0.375, 0.3101], ["P", 0.625, 0.625, 0.3101], ["P", 0.875, 0.875, 0.3101], ["In", 0.0, 0.0, 0.2658], ["In", 0.25, 0.25, 0.2658], ["In", 0.0, 0.5, 0.2658], ["In", 0.25, 0.75, 0.2658], ["In", 0.5, 0.0, 0.2658], ["In", 0.75, 0.25, 0.2658], ["In", 0.5, 0.5, 0.2658], ["In", 0.75, 0.75, 0.2658], ["P", 0.125, 0.375, 0.2215], ["P", 0.375, 0.125, 0.2215], ["P", 0.125, 0.875, 0.2215], ["P", 0.375, 0.625, 0.2215], ["P", 0.625, 0.375, 0.2215], ["P", 0.875, 0.125, 0.2215], ["P", 0.625, 0.875, 0.2215], ["P", 0.875, 0.625, 0.2215], ["In", 0.0, 0.25, 0.1772], ["In", 0.25, 0.0, 0.1772], ["In", 0.0, 0.75, 0.1772], ["In", 0.25, 0.5, 0.1772], ["In", 0.5, 0.25, 0.1772], ["In", 0.75, 0.0, 0.1772], ["In", 0.5, 0.75, 0.1772], ["In", 0.75, 0.5, 0.1772], ["P", 0.125, 0.125, 0.1329], ["P", 0.375, 0.375, 0.1329], ["P", 0.125, 0.625, 0.1329], ["P", 0.375, 0.875, 0.1329], ["P", 0.625, 0.125, 0.1329], ["P", 0.875, 0.375, 0.1329], ["P", 0.625, 0.625, 0.1329], ["P", 0.875, 0.875, 0.1329], ["In", 0.0069, 0.9912, 0.0892], ["In", 0.2491, 0.2538, 0.0898], ["In", 0.9962, 0.5026, 0.0876], ["In", 0.255, 0.7439, 0.0871], ["In", 0.5042, 0.9957, 0.089], ["In", 0.7497, 0.2538, 0.089], ["In", 0.4985, 0.5031, 0.0857], ["In", 0.7521, 0.7468, 0.0867], ["P", 0.1258, 0.3785, 0.0447], ["P", 0.375, 0.1241, 0.0477], ["P", 0.1197, 0.859, 0.0438], ["P", 0.385, 0.6353, 0.0372], ["P", 0.633, 0.3803, 0.0415], ["P", 0.8757, 0.1199, 0.0486], ["P", 0.6225, 0.8695, 0.0429], ["P", 0.8846, 0.6342, 0.0394], ["In", 0.0286, 0.2123, 0.01], ["In", 0.2611, 0.9816, 0.008], ["In", 0.9943, 0.7655, 0.9865], ["In", 0.2265, 0.5341, 0.0009], ["In", 0.5196, 0.2262, 0.0067], ["In", 0.7595, 0.9918, 0.004], ["In", 0.5082, 0.77, 0.9865], ["In", 0.7439, 0.5243, 0.9978], ["Ga", 0.8102, 0.4035, 0.5166], ["Ga", 0.0989, 0.5722, 0.5372], ["O", 0.996, 0.4871, 0.9351], ["Ga", 0.5008, 0.3673, 0.7445], ["Be", 0.7633, 0.4634, 0.7458], ["Be", 0.0779, 0.4396, 0.6173], ["Be", 0.3179, 0.3067, 0.9493], ["O", 0.9576, 0.4132, 0.641], ["O", 0.5789, 0.1694, 0.8427], ["Be", 0.2852, 0.5166, 0.7146], ["Ga", 0.1201, 0.8793, 0.8149], ["O", 0.6163, 0.1833, 0.4741], ["O", 0.0585, 0.4426, 0.5653], ["O", 0.2518, 0.5867, 0.5481], ["Be", 0.7124, 0.0002, 0.6011], ["Ga", 0.0974, 0.3712, 0.9337], ["O", 0.2846, 0.0094, 0.6396], ["O", 0.5246, 0.6721, 0.6807], ["O", 0.1236, 0.6442, 0.9701], ["Ga", 0.389, 0.9468, 0.5464], ["Ga", 0.9019, 0.6102, 0.8237], ["O", 0.7718, 0.5007, 0.9343], ["Be", 0.3466, 0.9578, 0.676], ["O", 0.5296, 0.4945, 0.5465], ["Be", 0.6279, 0.7524, 0.5742], ["Ga", 0.1156, 0.1207, 0.9331], ["O", 0.9381, 0.3336, 0.8089], ["O", 0.3406, 0.9448, 0.891], ["Be", 0.8853, 0.4924, 0.9096], ["Ga", 0.1811, 0.4741, 0.8611], ["O", 0.409, 0.5917, 0.4886], ["O", 0.0287, 0.9446, 0.5687], ["O", 0.4409, 0.0342, 0.8074], ["O", 0.3073, 0.352, 0.5467], ["O", 0.2423, 0.0037, 0.5488], ["Be", 0.8705, 0.453, 0.6088], ["O", 0.4825, 0.2178, 0.735], ["Be", 0.2813, 0.3528, 0.6536], ["Be", 0.251, 0.5689, 0.6424], ["Be", 0.5595, 0.0863, 0.8072], ["O", 0.6354, 0.1117, 0.9834], ["O", 0.4371, 0.8728, 0.6678], ["Be", 0.8775, 0.7536, 0.8932], ["O", 0.798, 0.5204, 0.795], ["O", 0.0637, 0.6082, 0.4834], ["Be", 0.6621, 0.0206, 0.7368], ["Be", 0.8762, 0.1218, 0.9001], ["Be", 0.4974, 0.6568, 0.6335], ["O", 0.3337, 0.1991, 0.8569], ["Be", 0.2272, 0.2222, 0.8839], ["Ga", 0.8524, 0.6647, 0.5618], ["O", 0.3775, 0.1704, 0.5885], ["O", 0.7781, 0.4039, 0.5778], ["O", 0.5602, 0.5388, 0.8273], ["Ga", 0.4896, 0.2335, 0.6224], ["O", 0.8322, 0.9606, 0.6165], ["Ga", 0.6984, 0.2471, 0.8661], ["O", 0.5691, 0.6904, 0.7539], ["Be", 0.8923, 0.212, 0.8162], ["Ga", 0.7212, 0.9256, 0.6758], ["Be", 0.0152, 0.7424, 0.4944], ["O", 0.6592, 0.3943, 0.4954], ["O", 0.5065, 0.377, 0.8832], ["O", 0.7929, 0.7864, 0.6689], ["O", 0.7185, 0.3697, 0.8356], ["Ga", 0.602, 0.5754, 0.7148], ["O", 0.425, 0.3689, 0.4724], ["O", 0.5594, 0.5285, 0.6265], ["Be", 0.5457, 0.3056, 0.4922], ["O", 0.9611, 0.6562, 0.6945], ["O", 0.8727, 0.188, 0.614], ["Ga", 0.7023, 0.829, 0.8573], ["O", 0.338, 0.5092, 0.8562], ["O", 0.9804, 0.0411, 0.9089], ["O", 0.4107, 0.3583, 0.637], ["O", 0.7559, 0.697, 0.8839], ["Ga", 0.3214, 0.0457, 0.8488], ["O", 0.0024, 0.7087, 0.5455], ["Be", 0.4888, 0.7347, 0.8899], ["O", 0.2384, 0.9791, 0.8064], ["Be", 0.042, 0.8093, 0.5817], ["Ga", 0.4619, 0.2746, 0.8443], ["O", 0.078, 0.0622, 0.6348], ["O", 0.7866, 0.9098, 0.8183], ["O", 0.5375, 0.7578, 0.6061], ["O", 0.4541, 0.9658, 0.5938], ["Ga", 0.9957, 0.6475, 0.6399], ["O", 0.3698, 0.4765, 0.7452], ["O", 0.3566, 0.7305, 0.8796], ["O", 0.7608, 0.5735, 0.7133], ["Ga", 0.5883, 0.1169, 0.525], ["Ga", 0.6351, 0.5647, 0.5096], ["O", 0.175, 0.8088, 0.594], ["O", 0.8783, 0.8982, 0.9703], ["O", 0.2378, 0.4112, 0.9559], ["O", 0.1307, 0.7842, 0.7733], ["O", 0.9056, 0.8047, 0.4716], ["O", 0.8958, 0.4972, 0.8631], ["Ga", 0.1188, 0.1964, 0.659], ["O", 0.6, 0.7182, 0.5282], ["Be", 0.2786, 0.8313, 0.88], ["Ga", 0.3532, 0.9741, 0.7672], ["O", 0.8384, 0.8849, 0.8892], ["O", 0.6242, 0.2846, 0.6032], ["O", 0.2528, 0.2064, 0.9315], ["Be", 0.8706, 0.96, 0.9281], ["O", 0.6318, 0.9519, 0.6322], ["O", 0.6268, 0.6168, 0.4571], ["O", 0.7581, 0.7703, 0.5825], ["Ga", 0.0036, 0.2034, 0.5133], ["O", 0.4653, 0.1169, 0.6561], ["O", 0.6492, 0.2485, 0.9192], ["O", 0.8655, 0.127, 0.7819], ["O", 0.1835, 0.4335, 0.8066], ["O", 0.0695, 0.1811, 0.5625], ["O", 0.8812, 0.3859, 0.4663], ["O", 0.4385, 0.3512, 0.7993], ["Ga", 0.5051, 0.8008, 0.7117], ["O", 0.6935, 0.0877, 0.5644], ["O", 0.5193, 0.8232, 0.9244], ["Ga", 0.3811, 0.1668, 0.7001], ["Be", 0.5135, 0.8812, 0.6259], ["Ga", 0.339, 0.4703, 0.7985], ["O", 0.4936, 0.0006, 0.5088], ["O", 0.7649, 0.06, 0.7089], ["O", 0.6413, 0.6522, 0.9731], ["O", 0.0021, 0.9662, 0.8334], ["O", 0.8265, 0.3412, 0.7257], ["O", 0.13, 0.2943, 0.4976], ["Be", 0.8367, 0.8227, 0.6219], ["Be", 0.0665, 0.7236, 0.8768], ["Be", 0.6881, 0.1455, 0.9437], ["O", 0.9949, 0.2158, 0.6966], ["O", 0.7893, 0.0755, 0.9303], ["Be", 0.661, 0.4671, 0.8074], ["Ga", 0.0428, 0.4194, 0.7829], ["Ga", 0.0575, 0.6089, 0.7342], ["O", 0.5583, 0.7826, 0.8454], ["Ga", 0.1129, 0.9632, 0.5215], ["Ga", 0.1791, 0.9691, 0.6032], ["O", 0.0281, 0.0597, 0.4895], ["O", 0.6574, 0.0544, 0.7805], ["Ga", 0.2703, 0.7263, 0.763], ["O", 0.3824, 0.8271, 0.7502], ["O", 0.123, 0.8297, 0.4916], ["O", 0.1224, 0.0717, 0.9851], ["O", 0.7943, 0.5678, 0.5223], ["O", 0.4045, 0.8301, 0.4623], ["Ga", 0.8559, 0.1782, 0.7277], ["Be", 0.3316, 0.6394, 0.8505], ["O", 0.1486, 0.3373, 0.8822], ["O", 0.6366, 0.4395, 0.7616], ["Be", 0.4893, 0.45, 0.6549], ["O", 0.6193, 0.9096, 0.719], ["Ga", 0.1565, 0.3114, 0.5617], ["O", 0.366, 0.7926, 0.5412], ["O", 0.3547, 0.6531, 0.8038], ["O", 0.966, 0.7848, 0.6184], ["O", 0.2124, 0.624, 0.7266], ["O", 0.1237, 0.5682, 0.6274], ["O", 0.8517, 0.2484, 0.5264], ["Ga", 0.3748, 0.4877, 0.529], ["Be", 0.0616, 0.6056, 0.9294], ["Be", 0.3906, 0.2512, 0.5542], ["O", 0.5387, 0.4407, 0.6961], ["Be", 0.5351, 0.3159, 0.9222], ["O", 0.5021, 0.2465, 0.5319], ["Ga", 0.6685, 0.6138, 0.9196], ["O", 0.0513, 0.4438, 0.7276], ["Be", 0.0493, 0.0311, 0.8692], ["Be", 0.8395, 0.4188, 0.8286], ["O", 0.8822, 0.5805, 0.6072], ["Ga", 0.9496, 0.0595, 0.6034], ["O", 0.844, 0.1815, 0.8604], ["Be", 0.8988, 0.889, 0.8437], ["O", 0.1614, 0.3289, 0.6225], ["O", 0.1549, 0.8198, 0.8659], ["Ga", 0.6152, 0.4362, 0.5887], ["O", 0.1229, 0.6017, 0.8832], ["Ga", 0.5257, 0.6766, 0.8048], ["Ga", 0.4615, 0.7347, 0.5025], ["O", 0.0164, 0.2448, 0.9479], ["Ga", 0.2938, 0.7131, 0.5815], ["O", 0.3745, 0.8994, 0.9717], ["O", 0.9462, 0.7463, 0.8466], ["Ga", 0.768, 0.2296, 0.5792], ["O", 0.5261, 0.6041, 0.8997], ["O", 0.4487, 0.3036, 0.9563], ["O", 0.3258, 0.0266, 0.717], ["O", 0.3496, 0.6388, 0.6247], ["Be", 0.4152, 0.9043, 0.9277], ["Be", 0.3921, 0.0613, 0.6179], ["O", 0.9814, 0.7191, 0.9203], ["O", 0.2714, 0.4749, 0.6727], ["Be", 0.8242, 0.6767, 0.6942], ["Ga", 0.9513, 0.3688, 0.6934], ["Be", 0.5012, 0.5051, 0.8693], ["Be", 0.7776, 0.0276, 0.7954], ["O", 0.2532, 0.2433, 0.6824], ["O", 0.0161, 0.5788, 0.787], ["O", 0.1563, 0.1005, 0.8763]]}, "definitions": "The barrier for holes is the channel's valence edge less the insulator's, and that for electrons is the insulator's conduction edge less the channel's. By our own rule, the glass's valence edge passes over one filled level for every 20 anions, which in oxides usually puts it 0.2 to 0.7 eV under the highest, and with nitrogen can put it further. Its conduction edge passes over up to as many empty levels that are spread over fewer than ten atoms.", "run_times": ["r²SCAN and HSE06 on the channel's crystal in our DFT code (8 atoms): 28 s on 16 vCPUs (AMD EPYC).", "melt, quench and vibrations of the glass with PET-MAD, 6 runs (135 atoms): 3,420 to 3,479 s each on 4 vCPUs (AMD EPYC).", "r²SCAN relaxation of the glass in our DFT code, 6 runs (135 atoms): 154 to 451 s each on 16 vCPUs (AMD EPYC).", "levels of the glass in our DFT code, once with HSE06 and twice with dielectric-dependent PBE0, 6 runs (135 atoms): 289 to 646 s each on 16 vCPUs (AMD EPYC, Intel Xeon).", "melt and quench of the insulator on the channel with PET-MAD, 10 runs (289 atoms): 1,224 to 2,544 s each on 16 vCPUs (AMD EPYC).", "r²SCAN relaxation of the stack in our DFT code, 10 runs (289 atoms): 226 to 557 s each on 16 vCPUs (AMD EPYC, Intel Xeon)."]}